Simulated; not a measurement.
{"formula": "BaSbI", "space_group": "Cmcm", "property": "electric field gradients and quadrupole couplings", "method": {"name": "r²SCAN+rVV10", "program": "dft", "known_error": "These runs use's own PAW data, which differ from the ground state's."}, "notes": ["The gradients are for atoms at rest. Vzz is the tensor's principal value of largest size. A coupling is the size of eQVzz/h, for the isotope's tabulated quadrupole moment Q (Stone, IAEA, INDC(NDS)-0833, 2021).", "Spin–orbit coupling is left out, which can move the gradients at and beside Sb and I. In our tests it moved some heavy elements' by next to nothing, and Bi's in Bi₂Se₃ by over half."], "caution": "Some of these results are doubtful; see the notes after them.", "structure": {"cell": {"a": 4.471, "b": 24.288, "c": 4.494}, "sites": [["Ba", "4c", 0, 0.1351, 0.25], ["Sb", "4c", 0, 0.7502, 0.25], ["I", "4c", 0, 0.4254, 0.25]], "relaxed_in": "r²SCAN+rVV10", "starting_structure": "a calculated one from the Alexandria database"}, "values": {"sites": {"Ba": {"Vzz_1e21_V_per_m2": 1.5, "asymmetry": 0.06, "isotope": "137Ba", "quadrupole_coupling_size_MHz": 8.54, "highest_NQR_line_MHz": 4.27}, "Sb": {"Vzz_1e21_V_per_m2": -55.6, "asymmetry": 0.03, "isotope": "121Sb", "quadrupole_coupling_size_MHz": 730, "highest_NQR_line_MHz": 219}, "I": {"Vzz_1e21_V_per_m2": -6.73, "asymmetry": 0.17, "Vzz_axis": "along b", "isotope": "127I", "quadrupole_coupling_size_MHz": 112, "highest_NQR_line_MHz": 33.4}}}, "ground_state": {"method": "r²SCAN+rVV10", "program": "dft", "energy_above_hull_meV_per_atom": 73, "magnetic_order": "none"}, "notes_on_the_results": {"notes": ["By Löwdin's projections in the DFT code, I's p orbital along the axis of Vzz holds 1.82 electrons, and the two across it 1.76 each on average. These counts move charge from anions to cations, so they compare only between sites with like neighbours, and to about 0.03 electron. In our tests an imbalance of under 0.2 electron followed the gradient poorly.", "At Ba and Sb, a coarser mesh of k-points may change the gradient by up to a quarter, or by 0.04 × 10²¹ V/m² where it is small.", "The remaining notes are on the crystal's structure and ground state.", "The crystal lies 73 meV per atom above another structure of this formula, one built by analogy with a form of BaSbBr, in space group P2_1/m."]}, "run_times": {"this_property": ["r²SCAN+rVV10 single point with electric field gradients (6 atoms, 1,800 k-points): 1.7 min on 4 vCPUs (Intel Xeon).", "r²SCAN+rVV10 single point with electric field gradients on a coarser k-mesh as a check (6 atoms, 800 k-points): 33 s on 4 vCPUs (Intel Xeon).", "r²SCAN+rVV10 single point (6 atoms, 243 k-points): 48 s on 4 vCPUs (Intel Xeon).", "Together these used 12 vCPU-minutes."]}}